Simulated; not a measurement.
{"series": "added O, on bare Cu(110)", "what_changes": "the coverage", "about": "These values are gathered from the members' own records, and the series may have further members that aren't given here. A pair of members is compared in the methods that have both. The methods disagree on it if two put it in opposite orders, each by more than any stated margin, and it's otherwise too close to tell if one is within that margin. Signs are counted likewise. A percentage is null where the mean size is within the margin. Agreement between methods doesn't show that they're right.", "quantities": [{"quantity": "the mean energy of 1/2 O₂(g) → O(surface), in eV", "methods_and_checks": ["r²SCAN+rVV10, on the lowest structures that a search on learned potentials and DFT's relaxations found. A mean or a change counts from the starting surface. RPBE and rev-vdW-DF2 are single points on the r²SCAN+rVV10 structures and lattice, and of those only rev-vdW-DF2 has dispersion. The cell keeps the untreated lattice, so a modified layer can be strained. Energies have no zero-point, thermal or spin–orbit terms, and none is a barrier. Against measurements, r²SCAN+rVV10 overbound atoms on metals by a mean 12% of their bonds (28% for halogens), where RPBE erred by 5%, and its shifts of levels were off by 38%. Both missed our marks."], "members": [{"member": "1.4 per nm², or 1/8 for each (1×1) cell of the unreconstructed face", "note": "The added atoms lie on the surface, and break none of its back bonds.", "r²SCAN+rVV10": -1.85, "RPBE": -1.16, "rev-vdW-DF2": -1.65}, {"member": "2.8 per nm², or 1/4 for each (1×1) cell of the unreconstructed face", "note": "Back bonds broken in the cell: 12. Added atoms that lie beneath a neighbour: 0. Atoms other than H, N, O, S and halogens that lie over 1.2 Å from the starting places that they best match: 2 Cu (up to 4.3 Å). New bonds among the surface's own atoms: 8 Cu–Cu.", "r²SCAN+rVV10": -2.03, "RPBE": -1.41, "rev-vdW-DF2": -1.82}, {"member": "5.6 per nm², or 1/2 for each (1×1) cell of the unreconstructed face", "note": "Back bonds broken in the cell: 12. Added atoms that lie beneath a neighbour: 0. Atoms other than H, N, O, S and halogens that lie over 1.2 Å from the starting places that they best match: 2 Cu (up to 4.2 Å). New bonds among the surface's own atoms: 8 Cu–Cu.", "r²SCAN+rVV10": -2.2, "RPBE": -1.51, "rev-vdW-DF2": -1.96}, {"member": "8.4 per nm², or 3/4 for each (1×1) cell of the unreconstructed face", "note": "Back bonds broken in the cell: 6. Added atoms that lie beneath a neighbour: 0. Atoms other than H, N, O, S and halogens that lie over 1.2 Å from the starting places that they best match: 2 Cu (up to 2.0 Å).", "r²SCAN+rVV10": -2.08, "RPBE": -1.38, "rev-vdW-DF2": -1.87}, {"member": "11.2 per nm², or 1 for each (1×1) cell of the unreconstructed face", "note": "Back bonds broken in the cell: 24. Added atoms that lie beneath a neighbour: 0. Its own record lists a doubt.", "r²SCAN+rVV10": -1.87, "RPBE": -1.19, "rev-vdW-DF2": -1.69}, {"member": "16.7 per nm², or 3/2 for each (1×1) cell of the unreconstructed face", "note": "Back bonds broken in the cell: 46. Added atoms that lie beneath a neighbour: 8. Atoms other than H, N, O, S and halogens that lie over 1.2 Å from the starting places that they best match: 10 Cu (up to 2.4 Å; 4 lifted by over 1.5 Å, and at most 2.0). With so many moved, another matching of the atoms could give far fewer broken and new bonds. New bonds among the surface's own atoms: 8 Cu–Cu. Its own record lists a doubt.", "r²SCAN+rVV10": -1.64, "RPBE": -1.0, "rev-vdW-DF2": -1.49}, {"member": "22.3 per nm², or 2 for each (1×1) cell of the unreconstructed face", "note": "Back bonds broken in the cell: 60. Added atoms that lie beneath a neighbour: 8. Atoms other than H, N, O, S and halogens that lie over 1.2 Å from the starting places that they best match: 10 Cu (up to 3.0 Å; 10 lifted by over 1.5 Å, and at most 3.0). With so many moved, another matching of the atoms could give far fewer broken and new bonds. New bonds among the surface's own atoms: 8 Cu–Cu. Its own record lists a doubt.", "r²SCAN+rVV10": -1.6, "RPBE": -0.95, "rev-vdW-DF2": -1.45}], "agreement": {"margin": 0.03, "all methods": {"on_each_member's_sign": {"agree": 7, "disagree": 0}, "on_each_pair's_order": {"agree": 19, "disagree": 0, "too_close_to_tell": 2}}, "RPBE against r²SCAN+rVV10": {"on_each_member's_sign": {"agree": 7, "disagree": 0}, "on_each_pair's_order": {"agree": 19, "disagree": 0, "too_close_to_tell": 2}, "mean_difference": 0.667, "mean_absolute_difference_as_percent_of_the_mean_size": 35.2, "mean_absolute_difference_in_changes_between_members_as_percent_of_their_mean_size": 13.3}, "rev-vdW-DF2 against r²SCAN+rVV10": {"on_each_member's_sign": {"agree": 7, "disagree": 0}, "on_each_pair's_order": {"agree": 20, "disagree": 0, "too_close_to_tell": 1}, "mean_difference": 0.191, "mean_absolute_difference_as_percent_of_the_mean_size": 10.1, "mean_absolute_difference_in_changes_between_members_as_percent_of_their_mean_size": 14.7}}}, {"quantity": "the change of the work function, in eV", "methods_and_checks": [{"for": ["1.4 per nm², or 1/8 for each (1×1) cell of the unreconstructed face"], "about": "r²SCAN+rVV10, on the lowest structures that a search on learned potentials and DFT's relaxations found. A mean or a change counts from the starting surface. RPBE and rev-vdW-DF2 are single points on the r²SCAN+rVV10 structures and lattice, and of those only rev-vdW-DF2 has dispersion. The cell keeps the untreated lattice, so a modified layer can be strained. Energies have no zero-point, thermal or spin–orbit terms, and none is a barrier. Against measurements, r²SCAN+rVV10 overbound atoms on metals by a mean 12% of their bonds (28% for halogens), where RPBE erred by 5%, and its shifts of levels were off by 38%. Both missed our marks."}, {"for": ["2.8 per nm², or 1/4 for each (1×1) cell of the unreconstructed face", "5.6 per nm², or 1/2 for each (1×1) cell of the unreconstructed face", "8.4 per nm², or 3/4 for each (1×1) cell of the unreconstructed face", "11.2 per nm², or 1 for each (1×1) cell of the unreconstructed face", "16.7 per nm², or 3/2 for each (1×1) cell of the unreconstructed face", "22.3 per nm², or 2 for each (1×1) cell of the unreconstructed face"], "about": "r²SCAN+rVV10, on the lowest structures that a search on learned potentials and DFT's relaxations found. A mean or a change counts from the starting surface. RPBE and rev-vdW-DF2 are single points on the r²SCAN+rVV10 structures and lattice, and of those only rev-vdW-DF2 has dispersion. The cell keeps the untreated lattice, so a modified layer can be strained. Energies have no zero-point, thermal or spin–orbit terms, and none is a barrier. Against measurements, r²SCAN+rVV10 overbound atoms on metals by a mean 12% of their bonds (28% for halogens), where RPBE erred by 5%, and its shifts of levels were off by 38%. Both missed our marks. A rebuilt layer's shift of levels depends on the structure that its search ended in, which all the methods share. In 76 such layers a second search moved it by a mean 22% (0.24 eV) in r²SCAN+rVV10, and by up to 2 eV, with a change of sign. It moved 78 plain overlayers' shifts by a mean 4%, and seven of those by 0.05 to 0.5 eV."}], "members": [{"member": "1.4 per nm², or 1/8 for each (1×1) cell of the unreconstructed face", "r²SCAN+rVV10": 0.21, "RPBE": 0.2, "rev-vdW-DF2": 0.21}, {"member": "2.8 per nm², or 1/4 for each (1×1) cell of the unreconstructed face", "r²SCAN+rVV10": 0.0, "RPBE": -0.01, "rev-vdW-DF2": 0.02}, {"member": "5.6 per nm², or 1/2 for each (1×1) cell of the unreconstructed face", "r²SCAN+rVV10": 0.2, "RPBE": 0.17, "rev-vdW-DF2": 0.21}, {"member": "8.4 per nm², or 3/4 for each (1×1) cell of the unreconstructed face", "r²SCAN+rVV10": 0.28, "RPBE": 0.22, "rev-vdW-DF2": 0.29}, {"member": "11.2 per nm², or 1 for each (1×1) cell of the unreconstructed face", "note": "Its own record lists a doubt.", "r²SCAN+rVV10": 0.24, "RPBE": 0.24, "rev-vdW-DF2": 0.32}, {"member": "16.7 per nm², or 3/2 for each (1×1) cell of the unreconstructed face", "note": "Its own record lists a doubt.", "r²SCAN+rVV10": 0.8, "RPBE": 0.64, "rev-vdW-DF2": 0.7}, {"member": "22.3 per nm², or 2 for each (1×1) cell of the unreconstructed face", "note": "Its own record lists a doubt.", "r²SCAN+rVV10": 0.84, "RPBE": 0.77, "rev-vdW-DF2": 0.83}], "agreement": {"margin": 0.03, "all methods": {"on_each_member's_sign": {"agree": 6, "disagree": 0, "too_close_to_tell": 1}, "on_each_pair's_order": {"agree": 17, "disagree": 0, "too_close_to_tell": 4}}, "RPBE against r²SCAN+rVV10": {"on_each_member's_sign": {"agree": 6, "disagree": 0, "too_close_to_tell": 1}, "on_each_pair's_order": {"agree": 17, "disagree": 0, "too_close_to_tell": 4}, "mean_difference": -0.0486, "mean_absolute_difference_as_percent_of_the_mean_size": 13.2, "mean_absolute_difference_in_changes_between_members_as_percent_of_their_mean_size": 17.2}, "rev-vdW-DF2 against r²SCAN+rVV10": {"on_each_member's_sign": {"agree": 6, "disagree": 0, "too_close_to_tell": 1}, "on_each_pair's_order": {"agree": 18, "disagree": 0, "too_close_to_tell": 3}, "mean_difference": 0.00143, "mean_absolute_difference_as_percent_of_the_mean_size": 8.9, "mean_absolute_difference_in_changes_between_members_as_percent_of_their_mean_size": 16.1}}}, {"quantity": "the energy to take off Cu(g), in eV", "methods_and_checks": ["r²SCAN+rVV10. Each value is one local removal from the lowest structure that a search found, with ligands from within 5 Å. What stays behind was only relaxed, so a value is an upper bound, and can jump by several eV between members with the atom that was within reach and how well its hole heals. All the methods share those structures, so their agreement doesn't make such a jump a trend in etching. None has been checked against a measurement. RPBE and rev-vdW-DF2 are single points on the r²SCAN+rVV10 structures and lattice, and of those only rev-vdW-DF2 has dispersion. The cell keeps the untreated lattice, so a modified layer can be strained. Energies have no zero-point, thermal or spin–orbit terms, and none is a barrier."], "members": [{"member": "1.4 per nm², or 1/8 for each (1×1) cell of the unreconstructed face", "note": "Bonds cut: 7 Cu–Cu and 1 Cu–O.", "r²SCAN+rVV10": 4.39, "RPBE": 3.23, "rev-vdW-DF2": 3.84}, {"member": "2.8 per nm², or 1/4 for each (1×1) cell of the unreconstructed face", "note": "Bonds cut: 8 Cu–Cu and 1 Cu–O.", "r²SCAN+rVV10": 4.38, "RPBE": 2.94, "rev-vdW-DF2": 3.7}, {"member": "5.6 per nm², or 1/2 for each (1×1) cell of the unreconstructed face", "note": "Bonds cut: 9 Cu–Cu and 1 Cu–O.", "r²SCAN+rVV10": 4.36, "RPBE": 2.89, "rev-vdW-DF2": 3.68}, {"member": "8.4 per nm², or 3/4 for each (1×1) cell of the unreconstructed face", "note": "Bonds cut: 2 Cu–Cu and 2 Cu–O.", "r²SCAN+rVV10": 4.11, "RPBE": 2.96, "rev-vdW-DF2": 3.6}, {"member": "11.2 per nm², or 1 for each (1×1) cell of the unreconstructed face", "note": "Bonds cut: 9 Cu–Cu and 1 Cu–O. Its own record lists a doubt.", "r²SCAN+rVV10": 4.87, "RPBE": 3.48, "rev-vdW-DF2": 4.23}, {"member": "16.7 per nm², or 3/2 for each (1×1) cell of the unreconstructed face", "note": "Bonds cut: 5 Cu–Cu and 2 Cu–O. Its own record lists a doubt.", "r²SCAN+rVV10": 4.4, "RPBE": 3.33, "rev-vdW-DF2": 3.93}, {"member": "22.3 per nm², or 2 for each (1×1) cell of the unreconstructed face", "note": "Bonds cut: 4 Cu–Cu and 2 Cu–O. Its own record lists a doubt.", "r²SCAN+rVV10": 4.75, "RPBE": 3.6, "rev-vdW-DF2": 4.24}], "agreement": {"margin": 0.03, "all methods": {"on_each_member's_sign": {"agree": 7, "disagree": 0}, "on_each_pair's_order": {"agree": 13, "disagree": 2, "too_close_to_tell": 6}}, "RPBE against r²SCAN+rVV10": {"on_each_member's_sign": {"agree": 7, "disagree": 0}, "on_each_pair's_order": {"agree": 13, "disagree": 2, "too_close_to_tell": 6}, "mean_difference": -1.26, "mean_absolute_difference_as_percent_of_the_mean_size": 28.2, "mean_absolute_difference_in_changes_between_members_as_percent_of_their_mean_size": 65.6}, "rev-vdW-DF2 against r²SCAN+rVV10": {"on_each_member's_sign": {"agree": 7, "disagree": 0}, "on_each_pair's_order": {"agree": 15, "disagree": 0, "too_close_to_tell": 6}, "mean_difference": -0.577, "mean_absolute_difference_as_percent_of_the_mean_size": 12.9, "mean_absolute_difference_in_changes_between_members_as_percent_of_their_mean_size": 35.7}}}, {"quantity": "the energy to take off CuO(g), in eV", "methods_and_checks": ["r²SCAN+rVV10. Each value is one local removal from the lowest structure that a search found, with ligands from within 5 Å. What stays behind was only relaxed, so a value is an upper bound, and can jump by several eV between members with the atom that was within reach and how well its hole heals. All the methods share those structures, so their agreement doesn't make such a jump a trend in etching. None has been checked against a measurement. RPBE and rev-vdW-DF2 are single points on the r²SCAN+rVV10 structures and lattice, and of those only rev-vdW-DF2 has dispersion. The cell keeps the untreated lattice, so a modified layer can be strained. Energies have no zero-point, thermal or spin–orbit terms, and none is a barrier."], "members": [{"member": "1.4 per nm², or 1/8 for each (1×1) cell of the unreconstructed face", "note": "Bonds cut: 7 Cu–Cu and 2 Cu–O. It had 1 of its 1 ligand already.", "r²SCAN+rVV10": 5.84, "RPBE": 4.14, "rev-vdW-DF2": 5.16}, {"member": "2.8 per nm², or 1/4 for each (1×1) cell of the unreconstructed face", "note": "Bonds cut: 4 Cu–O and 6 Cu–Cu. It had none of its 1 ligand, and took 1 from other atoms. With the rest in its lowest known form it would be 6.09 eV in r²SCAN+rVV10.", "r²SCAN+rVV10": 6.44, "RPBE": 4.64, "rev-vdW-DF2": 5.69}, {"member": "5.6 per nm², or 1/2 for each (1×1) cell of the unreconstructed face", "note": "Bonds cut: 6 Cu–Cu and 4 Cu–O. It had 1 of its 1 ligand already.", "r²SCAN+rVV10": 6.41, "RPBE": 4.56, "rev-vdW-DF2": 5.67}, {"member": "8.4 per nm², or 3/4 for each (1×1) cell of the unreconstructed face", "note": "Bonds cut: 2 Cu–Cu and 4 Cu–O. It had 1 of its 1 ligand already.", "r²SCAN+rVV10": 5.81, "RPBE": 3.99, "rev-vdW-DF2": 5.12}, {"member": "11.2 per nm², or 1 for each (1×1) cell of the unreconstructed face", "note": "Bonds cut: 4 Cu–Cu and 5 Cu–O. It had 1 of its 1 ligand already. Its own record lists a doubt.", "r²SCAN+rVV10": 6.4, "RPBE": 4.65, "rev-vdW-DF2": 5.78}, {"member": "16.7 per nm², or 3/2 for each (1×1) cell of the unreconstructed face", "note": "Bonds cut: 6 Cu–Cu and 4 Cu–O. It had 1 of its 1 ligand already. Its own record lists a doubt.", "r²SCAN+rVV10": 5.69, "RPBE": 4.03, "rev-vdW-DF2": 5.13}, {"member": "22.3 per nm², or 2 for each (1×1) cell of the unreconstructed face", "note": "Bonds cut: 4 Cu–Cu and 4 Cu–O. It had 1 of its 1 ligand already. Its own record lists a doubt.", "r²SCAN+rVV10": 5.8, "RPBE": 3.8, "rev-vdW-DF2": 5.13}], "agreement": {"margin": 0.03, "all methods": {"on_each_member's_sign": {"agree": 7, "disagree": 0}, "on_each_pair's_order": {"agree": 12, "disagree": 3, "too_close_to_tell": 6}}, "RPBE against r²SCAN+rVV10": {"on_each_member's_sign": {"agree": 7, "disagree": 0}, "on_each_pair's_order": {"agree": 14, "disagree": 2, "too_close_to_tell": 5}, "mean_difference": -1.8, "mean_absolute_difference_as_percent_of_the_mean_size": 29.7, "mean_absolute_difference_in_changes_between_members_as_percent_of_their_mean_size": 34.2}, "rev-vdW-DF2 against r²SCAN+rVV10": {"on_each_member's_sign": {"agree": 7, "disagree": 0}, "on_each_pair's_order": {"agree": 12, "disagree": 1, "too_close_to_tell": 8}, "mean_difference": -0.673, "mean_absolute_difference_as_percent_of_the_mean_size": 11.1, "mean_absolute_difference_in_changes_between_members_as_percent_of_their_mean_size": 20.4}}}]}